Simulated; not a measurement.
{"fragment": "H", "formula": "H", "covered_by": "CH3*, 6 in the cell, or 5.2 a nm²", "face": "NiSi₂(111)", "about": "Part of a network of reactions for the thermal atomic layer deposition of NiSi2 on itself. The slab was cut from the crystal at rev-vdW-DF2's lattice (a = 5.437 Å), and is 10.9 Å thick, with its lowest 50% of atoms held and Si outermost. In rev-vdW-DF2 it had the lowest surface energy of 18 endings of 9 low-index faces that aren't polar, each in its smallest cell, at chemical potentials midway between those of the film's equilibria with its two neighbouring solids. In rev-vdW-DF2's tests of this slab with Cl, CO and an adatom, a finer k-mesh than the energies' moved an energy of adsorption by up to 0.02 eV (2.5%), a wider cell (where the site was the same) by 0.009 eV (1.1%), and more held layers by 0.01 eV (1.2%), where the percentages are of those energies' mean size.", "method": "Plane-wave PAW DFT in our DFT code. rev-vdW-DF2 made the structures and vibrations, from starts that learned potentials proposed, and r²SCAN+rVV10, optB88-vdW and RPBE are single points on those structures. optB88-vdW is close kin to rev-vdW-DF2, so their agreement shows little. RPBE has no dispersion, so it binds large fragments too weakly, to the slab and to each other. A star marks what is adsorbed. Energies are electronic, with no zero-point energy unless they say so. PET-MAD ran with D3 dispersion. The slab is Ni36Si72, with its lowest 54 atoms held, in a cell of 1.15 nm² by 27.5 Å, with a dipole correction. Its k-mesh is 2×2 shifted for structures and 3×3 shifted for energies, which are extrapolated from a Gaussian smearing of 0.2 eV. Each energy had a search for lower electronic states. rev-vdW-DF2's also tested for a magnet, and the other methods have spin only where it found one. In a bond or a structure the slab's atoms are marked (s) and the layer's (l), and z is from the slab's highest atom under the layer alone. Atoms count as bonded within 1.22 times the sum of their covalent radii plus 0.1 Å, and hollows of different stacking aren't told apart. Wavenumbers are with the slab held still, so by the reduced mass the stretch of a bond to one of its atoms is too low, by up to about half where that atom is much the lighter. The layer is held still too, so the stretch of a heavy atom's bond to one of its light atoms can be several times too low. The layer's copies are spectators, and whatever the equation names is added to them. Every structure has that same count, which stay whole on the slab but are arranged anew, and its energy is taken against the layer alone, as its own search arranged it, which needn't be the lowest way. What is added can squeeze the spectators into the rest of a small cell, which can cost more than on a wide face at this coverage. Only a metal atom that is added, bare or in a complex, may bond to spectators, and not if one of its ligands is their like. Any other bond to one counts as another species, and so as another step. Whether such a layer would form, or last at a process's temperature, isn't tested here.", "the_layer_alone_in_rev-vdW-DF2": {"copies_by_their_bonds": {"C to 1 Si": 6}}, "known_errors": ["Against 9 binding energies of H, O and small molecules on Ru, Rh and Ir, derived from measurements, the mean absolute error was 0.33 eV (29% of the mean size) in rev-vdW-DF2, 0.49 (43%) in r²SCAN+rVV10, 0.33 (29%) in optB88-vdW and 0.29 (25%) in RPBE. In rev-vdW-DF2, all of them were too strong. RPBE's error is mostly that of NH₃ and two alkanes, which it binds too weakly or not at all. In rev-vdW-DF2, 7 differences between them of over 0.2 eV (0.61 on average) were 25% off, and 100% had the right sign. So rev-vdW-DF2 missed our pass mark (0.2 eV and 25%, with differences under 50% off and 85% right in sign). Trends between faces are barely tested. No measured case had a halogen, a precursor or a large ligand, or was on Mo or a compound.", "That check is of clean faces. Among spectators only two values were checked, water's binding among O on Ru and CO's barrier to burning among O on Rh (with 0.44 of a layer, against the measured 0.5), and the mean absolute error was 0.18 eV (20% of the mean size) in rev-vdW-DF2, 0.33 (37%) in r²SCAN+rVV10, 0.18 (21%) in optB88-vdW and 0.27 (30%) in RPBE. These are too few for a pass.", "A lower arrangement may exist. A fragment that is no step's reactant has seldom had such a start.", "Of 161 random states and tops on covered faces, a search twice as long from another seed found one lower by over 0.1 eV for 29 (18%), by 1.12 eV at most, and only a higher one for 25. It found one for 1 of the 2 that had none.", "In 14 random cases with no spin in the narrower cells, VASP's r²SCAN+rVV10 gave the saddles' heights over their two ends within 0.008 eV of this program's on average (1.0% of their mean size), and 0.04 eV at worst."], "search": "The learned potential PET-MAD relaxed 65 starts, and then 32 changes to the lowest. Some were set aside, as a spectator rose out of contact with the slab (6 starts). Another learned potential relaxed the lowest again. DFT relaxed 4 of the proposed structures.", "reaction": "0.5 H2(g) → H*", "its_energy_eV": {"covered": {"rev-vdW-DF2": -0.26, "r²SCAN+rVV10": -0.39, "optB88-vdW": -0.27, "RPBE": -0.16, "range": "0.23 eV, 85% of their mean size (0.13 eV without RPBE)", "signs": "agree"}, "clean": {"rev-vdW-DF2": -0.28, "r²SCAN+rVV10": -0.42, "optB88-vdW": -0.3, "RPBE": -0.22}}, "rise_from_the_clean_face_eV": {"rev-vdW-DF2": 0.02, "r²SCAN+rVV10": 0.03, "optB88-vdW": 0.03, "RPBE": 0.06, "range": "0.04 eV, of values near zero (0.01 eV without RPBE)", "signs": "too near zero to tell"}, "in_rev-vdW-DF2": {"bonded": "H to 1 Si", "bonded_on_the_clean_face": "H to 1 Si", "bonds_to_the_slab_Å": {"H1–Si(s)": [1.51]}, "bader_charge_e": -0.62, "work_function_eV": {"the_layer_alone": 4.17, "with_it": 4.15}, "wavenumbers_cm-1": "491 493 1969", "to_the_nearest_spectators_Å": ["H1–H(l) 2.94", "H1–H(l) 2.94", "H1–H(l) 2.95"], "structure_Å": "H1 0.00 0.00 1.45; Si(s) 0.01 0.00 -0.06; H(l) -1.64 -2.30 2.27; H(l) -2.82 -0.27 2.27; H(l) 1.65 -2.31 2.26"}, "run_times": ["a search for a fragment's layers with the learned potential PET-MAD (180 atoms): 7,710 s on 16 vCPUs (AMD EPYC).", "anneals by molecular dynamics, and relaxations with a learned potential, and not DFT (132 atoms): 97 s on one shared H100.", "relaxations with a learned potential, and not DFT, 2 runs (132 to 133 atoms): 1 to 2 s each on one shared H100.", "rev-vdW-DF2 relaxation of a slab in our DFT code, 7 runs (132 to 133 atoms): 65 to 354 s each on 16 vCPUs (AMD EPYC, Intel Xeon).", "rev-vdW-DF2 single point on a slab in our DFT code, with a search for lower electronic states, 3 runs (132 to 133 atoms): 97 to 458 s each on 16 vCPUs (AMD EPYC, Intel Xeon).", "a search for a fragment's poses with the learned potential PET-MAD (109 atoms): 85 s on 16 vCPUs (AMD EPYC).", "a search for a fragment's poses among spectators with the learned potential PET-MAD (133 atoms): 327 s on 16 vCPUs (AMD EPYC).", "r²SCAN+rVV10 single point on a slab in our DFT code, with a search for lower electronic states, 2 runs (132 to 133 atoms): 200 to 253 s each on 16 vCPUs (AMD EPYC).", "optB88-vdW single point on a slab in our DFT code, with a search for lower electronic states, 2 runs (132 to 133 atoms): 84 to 85 s each on 16 vCPUs (AMD EPYC, Intel Xeon).", "RPBE single point on a slab in our DFT code, with a search for lower electronic states, 2 runs (132 to 133 atoms): 65 to 68 s each on 16 vCPUs (AMD EPYC).", "rev-vdW-DF2 force constants of an adsorbate by finite differences in our DFT code (133 atoms): 86 s on 16 vCPUs (AMD EPYC)."]}